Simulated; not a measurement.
{"formula": "CaIn4Ga2", "space_group": "P4/nbm", "property": "orbital make-up of the electronic states", "method": {"name": "r²SCAN, with Löwdin's projections of the states", "program": "our DFT code", "known_error": "In our tests on 61 crystals, our DFT code and VASP agreed within 0.05 eV on a centre and 1 point on a share nine times in ten, but another choice of orbitals often changes a share by 10 to 60% of itself, and typically moves a centre by 0.1 eV, or by 0.3 for an early metal's d and 0.7 for a metal's p."}, "notes": ["Our DFT code projects the states on free atoms' orbitals, made orthogonal by Löwdin's method, and our own script averages over energy, so counts and shares are approximate.", "A shell's centre is the mean energy of the middle 80% of its filled states, over all its element's atoms, and its marks are the means around their 10% and 90% points. Its count includes its share of the bonds, so a formally empty shell has one too.", "Energies are from the Fermi level, and states are counted down to −17 eV. A shell may have gaps between its marks, so its centre is a mean and needn't be a level. Weight in a distant band can pull a mark far out, and the centre too.", "Densities of states are of both spins, and are converged to about 5%, except beside narrow peaks and in dips. Those at the Fermi level are averaged over about 0.1 eV, so beside a steep edge they take in its tail.", "The rest of the states lies in shells that aren't named, such as most elements' outer s, or in no orbital, as between the atoms. Most metals' empty p shells aren't projected on, so their neighbours' counts and shares take in part of that weight.", "The empty d shell of Ca is projected on for the shares, and not for the counts.", "The d shell of Ca is wide enough to take in part of the neighbours' states, so its weight at the Fermi level can be too high.", "These states are calculated without spin–orbit coupling, which would split In 5p."], "structure": {"origin_choice": 2, "cell": {"a": 6.429, "c": 8.337}, "sites": [["Ca", "2c", 0.75, 0.25, 0], ["In", "8m", 0.0436, 0.9564, 0.3355], ["Ga", "4g", 0.25, 0.25, 0.1466]], "relaxed_in": "r²SCAN", "starting_structure": "a calculated one, made by putting other elements into a structure from the Materials Project or the Crystallography Open Database and relaxing it with the learned potential PET-OMat"}, "values": {"filled_shells": {"In 5s": {"electrons_per_atom": 1.1, "centre_eV": -5.43, "lower_mark_eV": -9.1, "upper_mark_eV": -1.6}, "In 5p": {"electrons_per_atom": 1.9, "centre_eV": -3.41, "lower_mark_eV": -8.2, "upper_mark_eV": -0.8}, "Ga 4s": {"electrons_per_atom": 1.1, "centre_eV": -6.97, "lower_mark_eV": -9.5, "upper_mark_eV": -2.7}, "Ga 4p": {"electrons_per_atom": 2.5, "centre_eV": -3.24, "lower_mark_eV": -7.2, "upper_mark_eV": -0.8}}, "states_at_the_fermi_level_per_eV_per_atom": 0.29, "mean_states_per_eV_per_atom_in_ranges_from_the_fermi_level": {"−1.5 to 0 eV": 0.36, "−0.3 to 0 eV": null, "0 to 0.3 eV": 0.33, "0 to 1.5 eV": 0.39}, "shares_at_the_fermi_level_percent": {"In 5p": 39, "Ga 4p": 19, "Ca 3d": 18, "In 5s": 16, "Ga 4s": 4, "the rest": 3}, "states_at_the_fermi_level_per_eV_per_atom_of_its_element": {"Ca 3d": 0.36, "In 5s": 0.082, "In 5p": 0.2, "Ga 4s": 0.042, "Ga 4p": 0.2}}, "ground_state": {"method": "r²SCAN", "program": "our DFT code", "energy_above_hull_meV_per_atom": 14, "magnetic_order": "none"}, "notes_on_the_results": {"notes": ["No value is given for the mean density of states from −0.3 to 0 eV, since the k-mesh may be too coarse for it.", "Within 1.5 eV of the Fermi level the density of states, per eV and atom and averaged over about 0.1 eV, is highest (0.64) at +1.20 eV."]}, "run_times": {"this_property": ["Our DFT code, r²SCAN single point with density of states, 2 runs (14 atoms, 180 k-points, 800-point k-mesh for the density of states): 37 to 40 s each on 16 vCPUs (Intel Xeon).", "Of these, the runs added for the analysis of the shells (methods run: r²SCAN) used 11 vCPU-minutes.", "Of these, the runs added for the analysis of the Fermi level (methods run: r²SCAN) used 9.9 vCPU-minutes.", "A calculation may also rest on runs that weren't added for it."]}}